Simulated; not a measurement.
{"formula": "CeIr2Ge2", "space_group": "P4/nmm", "property": "Bader charges", "method": {"name": "r²SCAN, with Bader's analysis of the density", "program": "our DFT code", "known_error": "In our tests on over 100 crystals, our DFT code's and VASP's mean charges of an element differed by 0.01 e in the median, and by about 0.3 e at most, in perchlorates, where our DFT code's match a calculation with all the electrons."}, "notes": ["Sites are numbered by element in the order of the structure's list, and are given only where an element's atoms differ by 0.05 e or more.", "A Bader charge is not an oxidation state: in a salt it's usually smaller, and in an alloy it also counts how the atoms share the space.", "Our own script averages the atoms' charges, and gives any maximum of the density on a bond between two like atoms of a non-metal or metalloid to those atoms.", "Electrons between the atoms, as in an electride, count as an atom's unless the density has a maximum there.", "The values leave out spin–orbit coupling.", "The remaining notes are on the crystal's structure and ground state.", "r²SCAN leaves the 4f electron of trivalent Ce at the Fermi level, which can make an insulator a metal. A partly filled 4f shell has several states in r²SCAN, and a calculation can end in one that is up to 0.1 eV per atom above the lowest.", "r²SCAN can give a metal moments that are too large, or that the real one lacks, and can choose the wrong order."], "caution": "The crystal's structure or ground state is in some doubt; see the notes after the results.", "structure": {"origin_choice": 2, "cell": {"a": 4.255, "c": 10.076}, "sites": [["Ce", "2c", 0.25, 0.25, 0.2556], ["Ir", "2a", 0.75, 0.25, 0], ["Ir", "2c", 0.25, 0.25, 0.6278], ["Ge", "2b", 0.75, 0.25, 0.5], ["Ge", "2c", 0.25, 0.25, 0.8693]], "relaxed_in": "r²SCAN", "starting_structure": "a measured one from the Crystallography Open Database"}, "values": {"mean_charges_e": {"Ce": 1.64, "Ir": -1.11, "Ge": 0.3}, "charges_of_unlike_sites_e": {"Ir1": -0.87, "Ir2": -1.35}, "mean_basin_volumes_Å3": {"Ce": 19.4, "Ir": 21.7, "Ge": 14.2}}, "ground_state": {"method": "r²SCAN", "program": "our DFT code", "energy_above_hull_meV_per_atom": 0, "magnetic_order": "ferromagnetic", "kind_of_order_is_decided_in_this_method": false}, "notes_on_the_results": {"notes": ["The remaining notes are on the crystal's structure and ground state.", "Learned potentials relaxed some other structures of this formula and put them higher, and DFT didn't calculate them, so one may still be lower.", "The magnetic order is undecided, since the lowest states are too close to rank with confidence."]}, "run_times": {"this_property": ["Our DFT code, r²SCAN single point with Bader charges (10 atoms, 512 k-points, spin-polarised): 47 s on 16 vCPUs (AMD EPYC)."]}}